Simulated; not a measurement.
{"formula": "SrCaAs2O7", "space_group": "P-1", "property": "Seebeck coefficient against doping and temperature", "of": {"carriers": "holes"}, "method": {"name": "Boltzmann equation at a constant relaxation time, on HSE06's bands with spin–orbit coupling, as our own script fitted them to its levels and r²SCAN's", "program": "The DFT code and BoltzTraP2 26.3.1", "known_error": "In our only tests with gaps over 1 eV in r²SCAN, on three oxides and TiCoSb, whose gaps reach 2.2 eV, it fell short of all 14 measured coefficients, typically by a third."}, "notes": ["BoltzTraP2 interpolated the bands from 198 k-points that symmetry leaves distinct, and misses further points near the edges by about 1 meV.", "Each mass is that of one parabolic band with as many holes and the same conductivity or Seebeck coefficient.", "The values without an axis are for grains of all orientations side by side. In so low a symmetry the axes are the conductivity's principal ones, which are found anew at each doping and temperature.", "While one sign of carrier conducts, the coefficient depends on how the relaxation time changes with energy, and not on its length. The second set of values has scattering in proportion to the density of states, which in doped crystals missed measurements by more, nearly always falling short, and sometimes had the wrong sign.", "Doping only moves the Fermi level in the static crystal's bands, which is crude at 10²¹ per cm³. Phonon drag and polarons are left out, and whether the crystal can be so doped or so heated isn't calculated.", "The remaining notes are on the crystal's structure and ground state.", "The gap in r²SCAN is typically 20 to 30% too narrow, by our tests."], "caution": "Some of these results are doubtful; see the notes after them.", "structure": {"cell": {"a": 5.889, "b": 7.173, "c": 7.551, "alpha": 101.58, "beta": 90.12, "gamma": 98.6}, "sites": [["Sr", "2i", 0.1839, 0.2727, 0.4383], ["Ca", "2i", 0.186, 0.1734, 0.9], ["As", "2i", 0.2939, 0.6725, 0.8793], ["As", "2i", 0.3156, 0.7773, 0.3204], ["O", "2i", 0.0965, 0.82, 0.8732], ["O", "2i", 0.1081, 0.9141, 0.3217], ["O", "2i", 0.212, 0.4489, 0.7672], ["O", "2i", 0.2567, 0.6302, 0.4643], ["O", "2i", 0.292, 0.6241, 0.1018], ["O", "2i", 0.4147, 0.1096, 0.6584], ["O", "2i", 0.4385, 0.2263, 0.1494]], "relaxed_in": "r²SCAN", "starting_structure": "a guess, made by putting other elements into another crystal's structure, and relaxing or resizing it with learned potentials"}, "values": {"net_doping_per_cm3": [1e+18, 1e+19, 1e+20, 1e+21], "seebeck_coefficient_microvolt_per_K": {"300 K": [764, 566, 367, 164], "600 K": [812, 614, 415, 217], "900 K": [856, 657, 459, 262]}, "seebeck_coefficient_with_scattering_by_density_of_states_microvolt_per_K": {"300 K": [752, 554, 356, 164], "600 K": [815, 617, 419, 222], "900 K": [855, 657, 459, 262]}, "seebeck_coefficient_by_axis_microvolt_per_K": {"best conducting": {"300 K": [768, 569, 370, 166], "600 K": [804, 606, 407, 206], "900 K": [836, 638, 439, 241]}, "second": {"300 K": [756, 558, 359, 159], "600 K": [835, 637, 439, 246], "900 K": [900, 702, 504, 310]}, "third": {"300 K": [758, 559, 360, 157], "600 K": [818, 620, 421, 224], "900 K": [868, 670, 472, 276]}}, "conductivity_over_relaxation_time_1e18_per_ohm_m_s": {"300 K": [0.0018, 0.018, 0.18, 1.6], "600 K": [0.0011, 0.011, 0.11, 1.0], "900 K": [0.00086, 0.0086, 0.086, 0.81]}, "conductivity_over_relaxation_time_by_axis_1e18_per_ohm_m_s": {"best conducting": {"300 K": [0.0036, 0.036, 0.36, 3.2], "600 K": [0.0022, 0.022, 0.22, 2.0], "900 K": [0.0016, 0.016, 0.16, 1.5]}, "second": {"300 K": [0.00099, 0.0099, 0.097, 0.84], "600 K": [0.00064, 0.0064, 0.064, 0.6], "900 K": [0.00059, 0.0059, 0.058, 0.57]}, "third": {"300 K": [0.00081, 0.0081, 0.08, 0.7], "600 K": [0.0005, 0.005, 0.049, 0.45], "900 K": [0.0004, 0.004, 0.04, 0.38]}}, "fermi_level_below_the_valence_band_top_eV": {"300 K": [-0.19, -0.13, -0.07, 0.0], "600 K": [-0.42, -0.3, -0.18, -0.05], "900 K": [-0.66, -0.48, -0.3, -0.11]}, "conductivity_mass_in_electron_masses": {"300 K": [16, 16, 16, 18], "600 K": [25, 25, 26, 28], "900 K": [33, 33, 33, 35]}, "seebeck_mass_in_electron_masses": {"300 K": [8.1, 8.1, 8.0, 6.9], "600 K": [5.9, 5.9, 5.9, 5.5], "900 K": [5.5, 5.5, 5.5, 5.4]}, "highest_power_factor_over_relaxation_time_1e10_W_per_m_K2_s": {"300 K": 4.4, "600 K": 4.8, "900 K": 5.6}, "doping_at_that_power_factor_per_cm3": {"300 K": 7e+20, "600 K": 1e+21, "900 K": 1e+21}, "seebeck_coefficient_at_that_power_factor_microvolt_per_K": {"300 K": 195, "600 K": 217, "900 K": 262}, "gap_of_these_bands_eV": 5.7}, "ground_state": {"method": "r²SCAN", "program": "dft", "energy_above_hull_meV_per_atom": 0, "magnetic_order": "none"}, "notes_on_the_results": {"notes": ["The holes are so heavy that they may hop rather than move in bands, which the calculation assumes.", "The bands are r²SCAN's, corrected by a fit to HSE06's own levels at 37 k-points. Near the edges the fit misses a point that is left out of it by about 3 meV, on average.", "The bands have a gap of 5.70 eV, against a gap of 4.49 eV in r²SCAN with spin–orbit coupling.", "Within 0.3 eV of their top, the valence bands have maxima at the zone-boundary point k = (0.5, 0, 0) (one valley), at the zone-boundary point k = (0.5, −0.5, 0) (one valley, 0.11 eV lower) and at a point near k = (−0.07, 0.33, 0.31) (2 valleys, 0.26 eV lower). Here k is in the reciprocal axes of the conventional cell. Valleys with a barrier of under 15 meV between them count as one.", "The highest power factor is sought among the dopings of 10¹⁷ to 10²¹ per cm³ that give the coefficient the carriers' own sign, and leave the Fermi level within 0.5 eV of the gap. At 600 and 900 K it is still rising at one of those limits."]}, "run_times": {"this_property": ["r²SCAN+SOC single point with band energies, 6 runs (22 atoms, 36 k-points): from 22 s (bands at 7 k-points) to 57 s (bands at 53 k-points) on 16 vCPUs (Intel Xeon), summing to 4.2 min.", "Gaussian-process model of a hybrid's correction to the bands, 3 runs: 2 to 3 s each on 4 vCPUs (Intel Xeon), summing to 8 s.", "HSE06+SOC single point with band energies, 3 runs (22 atoms, 12 k-points, light settings): from 47 s (bands at 9 k-points) to 2.0 min (bands at 12 k-points) on 32 vCPUs, summing to 3.9 min.", "BoltzTraP2, band interpolation and Boltzmann transport (22 atoms, 18 bands, 198 irreducible k-points): 8 s on 4 vCPUs (Intel Xeon).", "BoltzTraP2, band interpolation and search for valleys (22 atoms, 18 bands, 198 irreducible k-points): 3 s on 4 vCPUs (Intel Xeon).", "Together these used 3.2 vCPU-hours."]}}